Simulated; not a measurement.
{"formula": "TaS2", "space_group": "P6_3/mmc", "property": "dilute substitutional solute", "of": {"solute": "Mn"}, "method": {"name": "r²SCAN+rVV10 supercell, relaxed in a fixed cell and corrected for its strain", "program": "dft", "known_error": "In pure non-magnetic metals, plain r²SCAN missed 22 measured heats of solution by 0.13 eV on average and up to 0.5, 32 changes of volume by 0.6 Å³ and up to 3.8, with transition metals' the worst, and 18 bindings with a vacancy by 0.07 eV and up to 0.2, and all three heats at saturation were 0.3 to 0.7 eV too high; no compound was checked; no magnet was checked in this functional."}, "notes": ["One atom of Mn took the place of one of Ta or S in a ferromagnetic supercell of 54 atoms that repeats every 10.0 Å, and the atoms were relaxed in the fixed cell. Each of two unlike sites was calculated.", "The values leave out spin–orbit coupling.", "The remaining notes are on the crystal's structure and ground state.", "The magnetic orders were compared without spin–orbit coupling, which is strong on Ta, and can change which is lowest."], "caution": "Some of these results are doubtful; see the notes after them.", "structure": {"cell": {"a": 3.328, "c": 12.2}, "sites": [["Ta", "2b", 0, 0, 0.25], ["S", "4f", "1/3", "2/3", 0.1226]], "relaxed_in": "r²SCAN+rVV10", "starting_structure": "a measured one from the Crystallography Open Database"}, "values": {"heat_of_solution_from_its_element_eV": null, "heat_of_solution_at_saturation_eV": null, "change_of_volume_Å3_per_solute_atom": null}, "ground_state": {"method": "r²SCAN+rVV10", "program": "dft", "energy_above_hull_meV_per_atom": 0, "magnetic_order": "ferromagnetic", "kind_of_order_is_decided_in_this_method": false}, "notes_on_the_results": {"notes": ["With the Mn on Ta, a check fails. It changes the moments of atoms over 5.3 Å away by up to 0.5 μB, so the supercell has left the crystal's magnetic state. So the numbers below are only as calculated, and none counts as a value.", "Its heat of solution on Ta is −1.57 eV, counted from antiferromagnetic δ-Mn (space group Im-3m, lower in r²SCAN+rVV10 than its usual form), so dissolving it gives off heat. That is for the growth of the host that favours the solute most, with a chemical potential, counted from the element at 0 K, of −3.16 eV for Ta, in equilibrium with solid TaS₃ from the Materials Project. The heat would be 1.14 eV on S, in the growth that favours each. So those differences needn't be site preferences. The Mn prefers the site of Ta to that of S by 3.00 eV where the host is grown poorest in Ta, and the site of Ta to that of S by 2.13 eV where it is poorest in S. At saturation the heat on Ta is 0.64 eV, with chemical potentials, counted from the elements at 0 K, of −2.21 eV for Mn and −3.16 eV for Ta, in equilibrium with solid TaS₃ from the Materials Project and solid MnTa₄S₈ from the Materials Project. The higher the heat at saturation, the less dissolves.", "With the Mn on Ta, relaxing moves the nearest atoms: 6 S by 0.08 Å inwards. The Mn stays on the site, and as nearest neighbours has 6 S at 2.39 Å. By the cell's stress and the host's bulk modulus, each atom of Mn would shrink the crystal by 3.3 Å³, or 17% of a mean atom's volume. The solute is set against the supercell relaxed without it, which lies 0.02 eV above the undistorted crystal. The Mn has a moment of 2.86 μB, against the host's. It changes the crystal's net moment by −10.01 μB. The supercell loses most of its net moment, so a lone defect's effect on the moment may be very different.", "With the Mn on S, a check fails. It changes the moments of atoms over 5.3 Å away by up to 0.4 μB, so the supercell has left the crystal's magnetic state. That bears only on a much dearer site's figure.", "No site between the atoms was calculated. Each cell was relaxed again after the Mn had been pushed 0.3 Å off its place, so that no symmetry could hold it. That gained no more than 0.02 eV. A lower form may still have been missed. Zero-point motion and the entropy of vibrations are left out.", "The remaining notes are on the crystal's structure and ground state.", "The magnetic order is undecided, since the lowest states are too close to rank with confidence. DFT often gives a metal weak moments that the real one lacks, so this one's may not be real.", "Spin–orbit coupling takes the ground state's largest spin moment from 0.31 to 0.17 μB."]}, "run_times": {"this_property": ["Choice of a supercell: 3 s on 16 vCPUs (AMD EPYC).", "r²SCAN+rVV10 single point, 11 runs (spin-polarised): from 6 s (6 atoms, 1,620 k-points) to 11 min (54 atoms, 180 k-points) on 16 vCPUs (AMD EPYC), summing to 30 min.", "r²SCAN+rVV10 relaxation in a fixed cell, 8 runs (54 atoms, 3×3×3 k-mesh, spin-polarised): from 61 s (4 steps) to 6.6 min (7 steps) on 16 vCPUs (AMD EPYC), summing to 24 min.", "Together these used 14 vCPU-hours.", "Its runs, timed or not, include those on the perfect crystal, but not any shared ones behind its elements' energies and its competing phases."]}}